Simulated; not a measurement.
{"formula": "Ca7SeCl12", "space_group": "R-3", "property": "electric field gradients and quadrupole couplings", "method": {"name": "r²SCAN+rVV10", "program": "dft", "known_error": "In our tests on 74 crystals, 83 quadrupole couplings of various elements lay typically 10% from the measured ones, and within 25% four times in five, though small ones can be far off."}, "notes": ["The gradients are for atoms at rest. Vzz is the tensor's principal value of largest size. A coupling is the size of eQVzz/h, for the isotope's tabulated quadrupole moment Q (Stone, IAEA, INDC(NDS)-0833, 2021). A site's number counts its element's sites in the structure's order.", "The remaining notes are on the crystal's structure and ground state.", "The gap of a halide in r²SCAN+rVV10 is typically 25 to 35% too narrow, by our tests."], "structure": {"cell": {"a": 14.288, "c": 9.841}, "sites": [["Ca", "3a", 0, 0, 0], ["Ca", "18f", 0.0394, 0.1837, 0.3274], ["Se", "3b", 0, 0, 0.5], ["Cl", "18f", 0.032, 0.5831, 0.1561], ["Cl", "18f", 0.0384, 0.1657, 0.8293]], "relaxed_in": "r²SCAN+rVV10", "starting_structure": "a calculated one from the Alexandria database"}, "values": {"sites": {"Ca1": {"Vzz_1e21_V_per_m2": -0.88, "asymmetry": 0.0, "isotope": "43Ca", "quadrupole_coupling_size_MHz": 0.872, "highest_NQR_line_MHz": 0.187}, "Ca2": {"Vzz_1e21_V_per_m2": 0.75, "asymmetry": 0.67, "isotope": "43Ca", "quadrupole_coupling_size_MHz": 0.735, "highest_NQR_line_MHz": 0.15}, "Se": {"Vzz_1e21_V_per_m2": -0.26, "asymmetry": 0.0}, "Cl1": {"Vzz_1e21_V_per_m2": -4.67, "asymmetry": 0.72, "Vzz_axis": "at 89° to its shortest bond (to Ca)", "isotope": "35Cl", "quadrupole_coupling_size_MHz": 9.23, "highest_NQR_line_MHz": 4.99}, "Cl2": {"Vzz_1e21_V_per_m2": -1.2, "asymmetry": 0.57, "Vzz_axis": "at 53° to its shortest bond (to Ca)", "isotope": "35Cl", "quadrupole_coupling_size_MHz": 2.37, "highest_NQR_line_MHz": 1.25}}}, "ground_state": {"method": "r²SCAN+rVV10", "program": "dft", "energy_above_hull_meV_per_atom": 42, "magnetic_order": "none"}, "notes_on_the_results": {"notes": ["By Löwdin's projections, Cl1's p orbital along the axis of Vzz holds 1.90 electrons, and the two across it 1.82 each on average; Cl2's p orbital along the axis of Vzz holds 1.86 electrons, and the two across it 1.84 each on average. These counts move charge from anions to cations, so they compare only between sites with like neighbours, and to about 0.03 electron. In our tests an imbalance of under 0.2 electron followed the gradient poorly."]}, "run_times": {"this_property": ["r²SCAN+rVV10 single point with electric field gradients (20 atoms, 80 k-points): 16 s on 16 vCPUs (Intel Xeon).", "r²SCAN+rVV10 single point (20 atoms, 80 k-points): 26 s on 16 vCPUs (Intel Xeon).", "Together these used 11 vCPU-minutes."]}}